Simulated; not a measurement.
{"formula": "Ta2PdS6", "space_group": "C2/m", "property": "point defect", "of": {"defect": "F on S's site", "site": ["S", "4i", 0.3397, 0, 0.4592]}, "method": {"name": "r²SCAN+rVV10 supercell at one k-point, searched from several starting structures in PBEsol, corrected for its size, and set against HSE06's band edges", "program": "VASP 6.6.1, with our DFT code for the band edges and the permittivity, and pydefect 0.10.1 for the correction", "known_error": "Twenty donors' levels were 0.15 eV from measured ones on average, but the seven deeper than 0.1 eV were 0.4 off and the worst 1.4; formation energies were 0.5 eV off for Schottky and Frenkel pairs, nearly all in halides, and a like calculation of neutral oxygen vacancies was 0.8 eV off; those tests had no host whose gap r²SCAN closes."}, "notes": ["F₂ is taken as no richer than at 1000 K and 1 bar, and all else is at 0 K.", "The values leave out spin–orbit coupling."], "caution": "Some of these results are doubtful; see the notes after them.", "values": {"host_band_gap_eV": 0.3, "stable_charges": [1, 0], "transition_levels": [{"charges": "+1/0", "above_valence_band_eV": 0.29, "below_conduction_band_eV": 0.02, "kind": "shallow donor"}], "formation_energy_with_fermi_level_at_valence_band_top_eV": {"+1": 0.42, "0": 0.71}, "formation_energy_with_fermi_level_in_mid_gap_eV": 0.58, "growth_for_these_energies": {"favours_the_defect": "most", "chemical_potentials_from_elements_at_0_K_eV": {"F": -3.67, "S": -0.56}, "in_equilibrium_with": ["solid Ta₂Pd₃S₈ (structure by analogy)", "solid TaF₅ from the Materials Project", "solid Pd₉Ta₂₀S₅₀ from the Materials Project"]}}, "structure": {"cell": {"a": 11.893, "b": 3.278, "c": 9.992, "beta": 115.71}, "sites": [["Pd", "2a", 0, 0, 0], ["Ta", "4i", 0.3151, 0, 0.7059], ["S", "4i", 0.0128, 0, 0.241], ["S", "4i", 0.2172, 0, 0.1277], ["S", "4i", 0.3397, 0, 0.4592]], "relaxed_in": "r²SCAN+rVV10", "starting_structure": "a measured one from the Crystallography Open Database"}, "ground_state": {"method": "r²SCAN+rVV10", "program": "our DFT code", "energy_above_hull_meV_per_atom": 0, "magnetic_order": "none"}, "notes_on_the_results": {"notes": ["Charges from +1 to −1 were calculated, in a supercell of 54 atoms whose images lie 9.8 Å apart. There, at one mean-value k-point, away from Γ, VASP relaxed twelve defect structures with PBEsol, and then, with r²SCAN+rVV10, the best at each charge that the defect held. A relaxation stops, often at its first step in the second functional, once it is predicted to gain under 4 meV more in the first or 8 meV in the second, and that gain is counted. One that runs out of steps may have up to 50 meV left. The size correction (after Kumagai and Oba) uses a static permittivity of 6 to 62 by axis, from our DFT code's perturbation theory with r²SCAN. That functional gives this crystal next to no gap, so the permittivity is a rough one, from a coarse k-mesh that avoids the points of high symmetry, and with the response to a field in HSE06. Of three sites it is on the one that is lowest at a charge of +1, by 0.59 and 0.70 eV in PBEsol. Its other charges were started only there, and on another site its levels may differ.", "Aligned by the mean electrostatic potential, HSE06's valence-band top lies 0.30 eV below r²SCAN+rVV10's, and its conduction-band bottom 0.09 eV above r²SCAN+rVV10's, whose bands overlap by 0.08 eV with the supercell's settings. Since its bands meet or nearly do, r²SCAN+rVV10's edges needn't be the same states as HSE06's, so whatever rests on them is rough. Unless it is said below, a deep level stays put while those edges move, so its depth changes by that edge's shift.", "The level (+1/0) is shallow: no deeper state of its electron was found by a search that began in PBEsol, and a hydrogen-like model with a calculated band mass of 0.39 free-electron masses binds it by roughly 0.018 eV.", "At a charge of +1, it has 3 Ta at 2.25 to 2.57 Å and 1 S at 2.78 Å, where S had 3 Ta at 2.48 to 2.60 Å and 1 S at 2.98 Å, and lies 0.4 Å off the site.", "This method can miss carriers that trap themselves on low-spin Co in its oxides, so it may miss one on Pd here, and a shallow level may in truth be deep. At a charge of −1 the extra electrons spread widely from each of the search's usual starting structures that settled in PBEsol, whose conduction band lies too low. A DX centre isn't ruled out.", "With so narrow a gap in r²SCAN the bands are far from parabolic, so the band mass is rough, and so is a shallow level's depth. Only the nearest neighbours are listed, so longer bonds may be left out.", "The remaining notes are on the crystal's structure and ground state.", "The ground state's bands, in r²SCAN+rVV10, touch or overlap only slightly, and that functional can close a real gap."]}, "run_times": {"this_property": ["Our DFT code, r²SCAN single point (9 atoms, 54 k-points): 6 s on 4 vCPUs (AMD EPYC).", "Our DFT code, r²SCAN single point (9 atoms, 525 k-points): 9 s on 16 vCPUs (AMD EPYC).", "Our DFT code, r²SCAN single point with band energies, 3 runs (9 atoms, 288 k-points): from 7 s (bands at 63 k-points) to 29 s (bands at 1,215 k-points) on 16 vCPUs, summing to 50 s.", "Our DFT code, r²SCAN single point with band energies (9 atoms, 288 k-points, bands at 25 k-points): 15 s on 4 vCPUs (AMD EPYC).", "Our DFT code, HSE06 single point with band energies, 3 runs (9 atoms, 108 k-points): from 2.1 min (bands at 6 k-points) to 2.4 min (bands at 11 k-points) on 16 vCPUs (AMD EPYC), summing to 6.8 min.", "Our DFT code, HSE06 single point (9 atoms, 108 k-points): 93 s on 16 vCPUs (AMD EPYC).", "Our DFT code, r²SCAN single point with band energies (9 atoms, 108 k-points, bands at 4 k-points): 9 s on 4 vCPUs (AMD EPYC).", "Our DFT code, r²SCAN DFPT permittivity and Born charges with their ground state, stopped by an error (9 atoms, 54 k-points): 68 s on 16 vCPUs (AMD EPYC).", "Our DFT code, HSE06 DFPT permittivity and Born charges with their ground state (9 atoms, 54 k-points): 29 min on 16 vCPUs (AMD EPYC).", "Our DFT code, r²SCAN DFPT Γ-point phonons with their ground state (9 atoms, 54 k-points): 3.5 min on 16 vCPUs (AMD EPYC).", "pydefect, finite-size charge corrections, 11 runs: 2 to 3 s each on 4 vCPUs, summing to 26 s.", "Its runs, timed or not, include those on the perfect crystal, and any on an element, but not those behind its hull of competing phases."]}}